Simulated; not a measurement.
{"material": "SrHf₀.₅Ti₀.₅O₃/PbSnO₃ on SrHf₀.₅Ti₀.₅O₃(001)", "family": "junctions of perovskite oxides", "design": {"substrate": "SrHf0.5Ti0.5O3", "face": "001", "first": "SrHf0.5Ti0.5O3", "second": "PbSnO3"}, "junction": "SrHf₀.₅Ti₀.₅O₃/PbSnO₃ on SrHf₀.₅Ti₀.₅O₃(001)", "structure": "perovskite", "substrate": "SrHf₀.₅Ti₀.₅O₃", "face": "(001)", "method": {"program": "dft", "version": "0.2.0 for most permittivities and relaxations of superlattices", "settings": "PAW at 520 eV. Each layer is relaxed in r²SCAN as a strained bulk crystal. Its band edges are those of a dielectric-dependent hybrid, which is PBE0 with its share of exact exchange set once to the inverse of the layer's electronic permittivity in r²SCAN. r²SCAN adds the shifts from a finer k-mesh and from spin–orbit coupling. The potentials at the atoms of an r²SCAN superlattice line up the two layers, whose middles are held while the interfaces relax, and the barriers are the mean of its two interfaces'."}, "check_against_measurements": {"summary": "The barrier for holes was compared with five measured junctions (Schafranek et al., 2011; Treske et al., 2015; Baniecki et al., 2017; Kim et al., 2019; Hoffmann et al., 2026), which are too few for a verdict. Two of the five are photoemission values that their authors think 0.3 and 0.4 eV too small, and two more junctions were left out since laboratories disagree. Its mean error was 0.58 eV in a value, more than the measured values' mean size of 0.34 eV, and 0.43 eV in a change between two junctions, which beats predicting no change (0.73 eV) only through one of the five. Two barriers calculated as 1.1 eV were measured as 0.16 and 0.30 eV, and one calculated as −0.54 eV as 0.15 eV. HSE06, which hadn't been chosen beforehand, did better on the same five, with 0.37 eV in a value and 0.16 eV in a change. The barrier for electrons did worse than predicting no change, with a mean error of 1.2 eV on six junctions, whose values were derived from valence offsets and gaps, or from tunnelling fits that their authors call underestimates (Kim et al., 2017 and 2019; Cho et al., 2021). Alloys and the gaps are unchecked.", "properties": {"barrier for holes": {"bar": "missed, with too few cases, an error in a change of 0.43 eV, against a bar of 0.35 and 0.73 for predicting no change, and an error in a value of 0.58 eV, against a bar of 0.17", "least_change_taken_as_resolved": "0.75 eV"}}, "failed": {"barrier for electrons": "an error in a change of 0.83 eV, against a bar of 0.13 and 0.27 for predicting no change"}}, "warnings": "An alloy is one small ordered cell, the interfaces are undoped, and the atoms don't vibrate. Whether a layer could be grown, or would relax its strain, separate or take another structure, is untested. Each bulk layer keeps a centre of inversion, so a ferroelectric is calculated unpolarised. The superlattice's free planes can polarise. In five junctions with a titanate, barring their moves in the plane changed the r²SCAN line-up by up to 0.05 eV. Relaxed in the DFT code's r²SCAN, eleven alloys' lattice constants lay from 0.1% below to 0.8% above the interpolated ones, so an alloy's strains can be out by that much. Two B cations in equal amounts are in rock-salt order, whose gap may be far from a random alloy's. The layers share an AO plane at one interface and a BO₂ plane at the other, and the barriers are the mean of the two. Those planes leave no charge even where the cations' valences differ, so any electron gas is left out.", "definitions": "The barrier for electrons is the second layer's conduction edge less the first's, and that for holes is the first's valence edge less the second's. Of the four methods, the last is the result, and the only one that the check against measurements speaks of. The substrate only sets the lattice in the plane. Strain is positive under tension, against a lattice that in an alloy is interpolated linearly between calculated ones.", "barriers_from_the_first_layer_into_the_second_eV": {"r²SCAN": {"electrons": -0.587, "holes": -0.284}, "HSE06": {"electrons": -0.873, "holes": -0.453}, "dielectric-dependent hybrid": {"electrons": -0.966, "holes": -0.589}, "that hybrid with spin–orbit coupling": {"electrons": -0.969, "holes": -0.579}}, "calculated_alignment": "straddling (type I)", "layers": [{"material": "SrHf₀.₅Ti₀.₅O₃", "is_an_ordered_model_of_an_alloy": true, "strains_along_the_cell_vectors_in_the_plane_percent": [0.0, 0.0], "principal_strains_in_the_plane_percent": [0.0, 0.0], "strain_along_the_growth_percent": -0.02, "mean_bonds_A": {"Hf–O": 2.069, "Ti–O": 1.965}, "mean_B_O_B_angles_degrees": {"in the plane": 164.8, "across the plane": 163.2}, "electronic_permittivity_r2scan": 4.75, "share_of_exact_exchange": 0.211, "orbitals_of_the_edges_r2scan": {"valence": {"O 2p": 0.992}, "conduction": {"O 2p": 0.022, "Hf 5d": 0.235, "Ti 3d": 0.742}}, "gap_eV": {"r²SCAN": 3.228, "HSE06": 4.367, "dielectric-dependent hybrid": 4.748, "that hybrid with spin–orbit coupling": 4.728}, "structure_before_relaxing_A": {"symbols": ["O", "O", "O", "O", "O", "O", "O", "O", "O", "O", "O", "O", "Hf", "Ti", "Ti", "Hf", "Sr", "Sr", "Sr", "Sr"], "cell": [[5.652, 0.0, 0.0], [0.0, 5.652, 0.0], [0.0, 0.0, 7.993]], "positions": [[1.2717, 1.5543, -0.199828], [4.0977, 1.2717, 0.199828], [1.5543, 4.3803, -0.199828], [4.3803, 4.0977, 0.199828], [0.282595, 0.0, 1.99825], [2.543405, 2.826, 1.99825], [1.2717, 1.5543, 4.196328], [4.0977, 1.2717, 3.796672], [1.5543, 4.3803, 4.196328], [4.3803, 4.0977, 3.796672], [-0.282595, 0.0, 5.99475], [3.108595, 2.826, 5.99475], [0.0, 0.0, 0.0], [2.826, 2.826, 0.0], [0.0, 0.0, 3.9965], [2.826, 2.826, 3.9965], [2.826, 0.0, 1.99825], [0.0, 2.826, 1.99825], [2.826, 0.0, 5.99475], [0.0, 2.826, 5.99475]]}, "structure_after_relaxing_A": {"symbols": ["O", "O", "O", "O", "O", "O", "O", "O", "O", "O", "O", "O", "Hf", "Ti", "Ti", "Hf", "Sr", "Sr", "Sr", "Sr"], "cell": [[5.652, 0.0, 0.0], [0.0, 5.652, 0.0], [-0.010442, 0.0, 7.991041]], "positions": [[1.331865, 1.55878, 7.77469], [4.090434, 1.337869, 0.216589], [1.551123, 4.314131, 7.774452], [4.309693, 4.09322, 0.216352], [0.291221, 0.03151, 2.050276], [2.529558, 2.85751, 1.945245], [1.259213, 1.488131, 4.21211], [4.163086, 1.26722, 3.779169], [1.478472, 4.38478, 4.211872], [4.382345, 4.163869, 3.778931], [5.350337, -0.03151, 5.940766], [3.112, 2.79449, 6.045796], [0.0, 0.0, 0.0], [2.826, 2.826, -0.0], [-0.005221, 0.0, 3.995521], [2.820779, 2.826, 3.995521], [2.840661, -0.074009, 1.99558], [-0.019882, 2.751991, 1.999941], [2.800897, 0.074009, 5.995461], [0.00944, 2.900009, 5.9911]]}}, {"material": "PbSnO₃", "is_an_ordered_model_of_an_alloy": false, "strains_along_the_cell_vectors_in_the_plane_percent": [-1.86, -1.86], "principal_strains_in_the_plane_percent": [-1.86, -1.86], "strain_along_the_growth_percent": 2.3, "mean_bonds_A": {"Sn–O": 2.057}, "mean_B_O_B_angles_degrees": {"in the plane": 157.2, "across the plane": 167.8}, "electronic_permittivity_r2scan": 5.57, "share_of_exact_exchange": 0.18, "orbitals_of_the_edges_r2scan": {"valence": {"O 2p": 0.757, "Pb 6s": 0.225, "Pb 6p": 0.008}, "conduction": {"O 2s": 0.135, "O 2p": 0.244, "Sn 5s": 0.578, "Pb 6s": 0.041}}, "gap_eV": {"r²SCAN": 2.357, "HSE06": 3.04, "dielectric-dependent hybrid": 3.193, "that hybrid with spin–orbit coupling": 3.18}, "structure_before_relaxing_A": {"symbols": ["O", "O", "O", "O", "O", "O", "O", "O", "O", "O", "O", "O", "Sn", "Sn", "Sn", "Sn", "Pb", "Pb", "Pb", "Pb"], "cell": [[5.652, 0.0, 0.0], [0.0, 5.652, 0.0], [0.0, 0.0, 8.236159]], "positions": [[1.2717, 1.5543, -0.205916], [4.0977, 1.2717, 0.205916], [1.5543, 4.3803, -0.205916], [4.3803, 4.0977, 0.205916], [0.282584, 0.0, 2.05904], [2.543416, 2.826, 2.05904], [1.5543, 1.2717, 4.323995], [4.3803, 1.5543, 3.912164], [1.2717, 4.0977, 4.323995], [4.0977, 4.3803, 3.912164], [-0.282584, 0.0, 6.177119], [3.108584, 2.826, 6.177119], [0.0, 0.0, 0.0], [2.826, 2.826, 0.0], [0.0, 0.0, 4.118079], [2.826, 2.826, 4.118079], [2.826, 0.0, 2.05904], [0.0, 2.826, 2.05904], [2.826, 0.0, 6.177119], [0.0, 2.826, 6.177119]]}, "structure_after_relaxing_A": {"symbols": ["O", "O", "O", "O", "O", "O", "O", "O", "O", "O", "O", "O", "Sn", "Sn", "Sn", "Sn", "Pb", "Pb", "Pb", "Pb"], "cell": [[5.652, 0.0, 0.0], [0.0, 5.652, 0.0], [0.0, -0.065403, 8.330908]], "positions": [[1.137092, 1.621945, 8.226985], [3.963092, 1.138652, 0.103923], [1.688908, 4.447945, 8.226985], [4.514908, 3.964652, 0.103923], [0.222426, -0.016351, 2.082727], [2.603574, 2.809649, 2.082727], [1.688908, 1.105951, 4.269378], [4.514908, 1.654646, 4.061531], [1.137092, 3.931951, 4.269378], [3.963092, 4.480646, 4.061531], [5.429574, -0.049052, 6.248181], [3.048426, 2.776948, 6.248181], [0.0, 0.0, 0.0], [2.826, 2.826, 0.0], [0.0, -0.032702, 4.165454], [2.826, 2.793298, 4.165454], [2.763405, -0.016351, 2.082727], [0.062595, 2.809649, 2.082727], [2.888595, -0.049052, 6.248181], [-0.062595, 2.776948, 6.248181]]}}], "superlattice": {"thicknesses_A": {"PbSnO₃": 22.9, "SrHf₀.₅Ti₀.₅O₃": 26.0}, "atoms_held": [1, 3, 6, 8, 11, 14, 17, 20, 23, 26, 29, 31, 34, 36, 39, 42, 45, 48, 51, 53, 56, 59, 63, 66, 70, 73, 76, 79, 82, 85, 89, 92, 95, 98, 102, 105, 108, 111, 115, 118], "structure_before_relaxing_A": {"symbols": ["O", "O", "O", "O", "O", "O", "O", "O", "O", "O", "O", "O", "O", "O", "O", "O", "O", "O", "O", "O", "O", "O", "O", "O", "O", "O", "O", "O", "O", "O", "O", "O", "O", "Sn", "Sn", "Sn", "Sn", "Sn", "Sn", "Sn", "Sn", "Sn", "Sn", "Sn", "Pb", "Pb", "Pb", "Pb", "Pb", "Pb", "Pb", "Pb", "Pb", "Pb", "Pb", "O", "O", "O", "O", "O", "O", "O", "O", "O", "O", "O", "O", "O", "O", "O", "O", "O", "O", "O", "O", "O", "O", "O", "O", "O", "O", "O", "O", "O", "O", "O", "O", "O", "O", "O", "O", "O", "O", "O", "Hf", "Hf", "Hf", "Ti", "Ti", "Ti", "Ti", "Ti", "Ti", "Ti", "Hf", "Hf", "Hf", "Sr", "Sr", "Sr", "Sr", "Sr", "Sr", "Sr", "Sr", "Sr", "Sr", "Sr", "Sr", "Sr"], "cell": [[5.652, 0.0, 0.0], [0.0, 5.652, 0.0], [-0.033936, -0.179858, 48.88088]], "positions": [[1.103156, 1.50749, 48.776957], [1.137092, 1.621945, 8.226985], [1.137092, 1.556542, 16.557893], [3.963092, 1.073249, 8.434831], [3.963092, 1.007846, 16.765739], [1.654972, 4.33349, 48.776957], [1.688908, 4.447945, 8.226985], [1.688908, 4.382542, 16.557893], [4.514908, 3.899249, 8.434831], [4.514908, 3.833846, 16.765739], [0.222426, 5.635649, 2.082727], [0.222426, 5.570246, 10.413635], [0.222426, 5.504843, 18.744543], [2.603574, 2.809649, 2.082727], [2.603574, 2.744246, 10.413635], [2.603574, 2.678843, 18.744543], [1.688908, 1.105951, 4.269378], [1.688908, 1.040548, 12.600286], [1.688908, 0.975145, 20.931194], [4.514908, 1.654646, 4.061531], [4.514908, 1.589243, 12.392439], [4.514908, 1.52384, 20.723347], [1.137092, 3.931951, 4.269378], [1.137092, 3.866548, 12.600286], [1.137092, 3.801145, 20.931194], [3.963092, 4.480646, 4.061531], [3.963092, 4.415243, 12.392439], [3.963092, 4.34984, 20.723347], [5.429574, 5.602948, 6.248181], [5.429574, 5.537545, 14.579089], [3.048426, 2.776948, 6.248181], [3.048426, 2.711545, 14.579089], [3.048426, 2.646142, 22.909997], [-0.0, 0.0, -0.0], [-0.0, 5.586597, 8.330908], [-0.0, 5.521194, 16.661816], [2.826, 2.760597, 8.330908], [2.826, 2.695194, 16.661816], [-0.0, 5.619298, 4.165454], [-0.0, 5.553895, 12.496362], [-0.0, 5.488492, 20.82727], [2.826, 2.793298, 4.165454], [2.826, 2.727895, 12.496362], [2.826, 2.662492, 20.82727], [2.763405, 5.635649, 2.082727], [2.763405, 5.570246, 10.413635], [2.763405, 5.504843, 18.744543], [0.062595, 2.809649, 2.082727], [0.062595, 2.744246, 10.413635], [0.062595, 2.678843, 18.744543], [2.888595, 5.602948, 6.248181], [2.888595, 5.537545, 14.579089], [5.589405, 2.776948, 6.248181], [5.589405, 2.711545, 14.579089], [5.589405, 2.646142, 22.909997], [1.339697, 1.378922, 24.691406], [1.329255, 1.378922, 32.682447], [1.318813, 1.378922, 40.673488], [4.087824, 1.158011, 25.124346], [4.077382, 1.158011, 33.115387], [4.06694, 1.158011, 41.106428], [4.090434, 1.337869, 0.216589], [1.558955, 4.134273, 24.691168], [1.548513, 4.134273, 32.682209], [1.538071, 4.134273, 40.67325], [4.307083, 3.913362, 25.124109], [4.296641, 3.913362, 33.11515], [4.286199, 3.913362, 41.106191], [4.309693, 4.09322, 0.216352], [0.288611, 5.503652, 26.958033], [0.278169, 5.503652, 34.949074], [0.267727, -0.148348, 42.940115], [2.526948, 2.677652, 26.853002], [2.516506, 2.677652, 34.844043], [2.506064, 2.677652, 42.835084], [1.256603, 1.308273, 29.119867], [1.246161, 1.308273, 37.110908], [1.235719, 1.308273, 45.101949], [4.160476, 1.087362, 28.686926], [4.150034, 1.087362, 36.677967], [4.139592, 1.087362, 44.669008], [1.475862, 4.204922, 29.119629], [1.46542, 4.204922, 37.11067], [1.454978, 4.204922, 45.101711], [4.379735, 3.984011, 28.686688], [4.369293, 3.984011, 36.677729], [4.358851, 3.984011, 44.66877], [5.358169, 5.440632, 22.857482], [5.347727, 5.440632, 30.848523], [5.337285, 5.440632, 38.839564], [5.326843, 5.440632, 46.830605], [3.10939, 2.614632, 30.953553], [3.098948, 2.614632, 38.944594], [3.088506, 2.614632, 46.935635], [-0.00261, 5.472142, 24.907757], [-0.013052, 5.472142, 32.898798], [-0.023494, 5.472142, 40.889839], [2.82339, 2.646142, 24.907757], [2.812948, 2.646142, 32.898798], [2.802506, 2.646142, 40.889839], [2.826, 2.826, -0.0], [-0.007831, 5.472142, 28.903278], [-0.018273, 5.472142, 36.894319], [-0.028715, 5.472142, 44.88536], [2.818169, 2.646142, 28.903278], [2.807727, 2.646142, 36.894319], [2.797285, 2.646142, 44.88536], [2.838051, 5.398133, 26.903337], [2.827609, 5.398133, 34.894378], [2.817167, 5.398133, 42.885419], [5.629508, 2.572133, 26.907698], [5.619066, 2.572133, 34.898739], [5.608624, 2.572133, 42.88978], [2.808729, 5.546151, 22.912177], [2.798287, -0.105849, 30.903218], [2.787845, -0.105849, 38.894259], [2.777403, -0.105849, 46.8853], [0.00683, 2.720151, 30.898857], [-0.003612, 2.720151, 38.889898], [-0.014054, 2.720151, 46.880939]]}, "structure_after_relaxing_A": {"symbols": ["O", "O", "O", "O", "O", "O", "O", "O", "O", "O", "O", "O", "O", "O", "O", "O", "O", "O", "O", "O", "O", "O", "O", "O", "O", "O", "O", "O", "O", "O", "O", "O", "O", "Sn", "Sn", "Sn", "Sn", "Sn", "Sn", "Sn", "Sn", "Sn", "Sn", "Sn", "Pb", "Pb", "Pb", "Pb", "Pb", "Pb", "Pb", "Pb", "Pb", "Pb", "Pb", "O", "O", "O", "O", "O", "O", "O", "O", "O", "O", "O", "O", "O", "O", "O", "O", "O", "O", "O", "O", "O", "O", "O", "O", "O", "O", "O", "O", "O", "O", "O", "O", "O", "O", "O", "O", "O", "O", "O", "Hf", "Hf", "Hf", "Ti", "Ti", "Ti", "Ti", "Ti", "Ti", "Ti", "Hf", "Hf", "Hf", "Sr", "Sr", "Sr", "Sr", "Sr", "Sr", "Sr", "Sr", "Sr", "Sr", "Sr", "Sr", "Sr"], "cell": [[5.652, 0.0, 0.0], [0.0, 5.652, 0.0], [-0.033936, -0.179858, 48.88088]], "positions": [[1.342512, 1.3411, 48.745001], [1.137092, 1.621945, 8.226985], [1.136588, 1.558439, 16.594336], [3.963092, 1.073249, 8.434831], [3.972915, 1.016884, 16.78293], [1.476252, 4.096259, 48.69071], [1.688908, 4.447945, 8.226985], [1.682979, 4.37803, 16.519327], [4.514908, 3.899249, 8.434831], [4.517726, 3.832303, 16.747418], [0.241475, 5.520017, 2.083871], [0.222426, 5.570246, 10.413635], [0.214357, 5.377288, 18.743438], [2.604666, 2.920374, 2.05264], [2.603574, 2.744246, 10.413635], [2.598175, 2.81031, 18.747576], [1.716172, 1.085281, 4.218504], [1.688908, 1.040548, 12.600286], [1.69722, 0.958408, 20.922251], [4.544003, 1.676285, 3.997608], [4.514908, 1.589243, 12.392439], [4.519519, 1.545734, 20.68362], [1.121994, 3.914197, 4.280069], [1.137092, 3.866548, 12.600286], [1.138631, 3.814761, 21.019883], [3.948042, 4.50604, 4.051746], [3.963092, 4.415243, 12.392439], [3.925406, 4.376217, 20.759626], [5.432, 5.671555, 6.236539], [5.429574, 5.537545, 14.579089], [3.049123, 2.711563, 6.229825], [3.048426, 2.711545, 14.579089], [3.059103, 2.613087, 22.906895], [0.00481, 0.010015, 0.026012], [0.0, 5.586597, 8.330908], [0.002241, 5.524211, 16.658751], [2.826, 2.760597, 8.330908], [2.826277, 2.694463, 16.663631], [0.010213, 5.622686, 4.155536], [0.0, 5.553895, 12.496362], [-0.018299, 5.491737, 20.810549], [2.829409, 2.790264, 4.128349], [2.826, 2.727895, 12.496362], [2.817437, 2.659618, 20.837122], [2.806525, 5.553287, 2.044487], [2.763405, 5.570246, 10.413635], [2.766867, 5.4502, 18.776484], [0.086245, 2.867378, 2.037321], [0.062595, 2.744246, 10.413635], [0.056782, 2.733972, 18.715362], [2.885246, 5.634724, 6.232967], [2.888595, 5.537545, 14.579089], [5.589105, 2.745189, 6.241818], [5.589405, 2.711545, 14.579089], [5.562841, 2.577193, 22.886728], [1.365847, 1.357241, 24.780913], [1.329255, 1.378922, 32.682447], [1.311207, 1.385438, 40.690041], [4.096094, 1.156973, 25.108442], [4.077382, 1.158011, 33.115387], [4.057059, 1.147781, 41.111775], [4.138273, 1.384437, 0.175214], [1.592893, 4.15154, 24.752936], [1.548513, 4.134273, 32.682209], [1.545811, 4.140551, 40.680624], [4.302602, 3.914556, 25.093271], [4.296641, 3.913362, 33.11515], [4.295444, 3.901726, 41.10562], [4.266757, 4.147978, 0.129734], [0.260807, 5.491006, 26.95807], [0.278169, 5.503652, 34.949074], [0.24737, -0.160468, 42.95861], [2.556171, 2.681313, 26.851432], [2.516506, 2.677652, 34.844043], [2.521467, 2.690496, 42.850784], [1.242541, 1.316149, 29.104994], [1.246161, 1.308273, 37.110908], [1.207582, 1.33579, 45.086695], [4.144131, 1.067489, 28.694509], [4.150034, 1.087362, 36.677967], [4.114926, 1.065191, 44.700495], [1.488696, 4.213562, 29.114931], [1.46542, 4.204922, 37.11067], [1.478619, 4.229033, 45.111931], [4.395381, 3.962061, 28.70126], [4.369293, 3.984011, 36.677729], [4.37855, 3.96277, 44.731351], [5.434458, 5.569656, 22.854798], [5.351628, 5.43973, 30.848761], [5.337285, 5.440632, 38.839564], [5.36225, 5.478589, 46.866622], [3.104835, 2.609427, 30.953481], [3.098948, 2.614632, 38.944594], [3.031555, 2.600095, 46.966687], [-0.006245, 5.435878, 24.915076], [-0.013052, 5.472142, 32.898798], [-0.024311, 5.47036, 40.899207], [2.791992, 2.618273, 24.91343], [2.812948, 2.646142, 32.898798], [2.805397, 2.646182, 40.895314], [2.860283, 2.817443, 0.012294], [-0.015833, 5.465479, 28.905036], [-0.018273, 5.472142, 36.894319], [-0.017967, 5.469889, 44.91495], [2.816903, 2.643344, 28.905568], [2.807727, 2.646142, 36.894319], [2.796714, 2.637791, 44.900192], [2.826361, 5.391682, 26.891914], [2.827609, 5.398133, 34.894378], [2.817348, 5.39015, 42.907193], [5.621441, 2.552455, 26.895398], [5.619066, 2.572133, 34.898739], [5.608277, 2.566892, 42.914429], [2.81, 5.453153, 22.918144], [2.79687, -0.104187, 30.901299], [2.787845, -0.105849, 38.894259], [2.789781, -0.13407, 46.939635], [0.006774, 2.720347, 30.895763], [-0.003612, 2.720151, 38.889898], [-0.01254, 2.705197, 46.933432]]}}, "run_times": ["r²SCAN relaxation of a strained layer in the DFT code, 4 runs (20 atoms): 26 to 135 s each on 16 vCPUs (AMD EPYC, Intel Xeon).", "r²SCAN bands and permittivity of a strained layer in the DFT code, 2 runs (20 atoms): 79 to 120 s each on 16 vCPUs (AMD EPYC, Intel Xeon).", "r²SCAN, HSE06, dielectric-dependent hybrid and spin–orbit levels of a strained layer in the DFT code, 2 runs (20 atoms): 122 to 204 s each on 16 vCPUs (AMD EPYC, Intel Xeon).", "r²SCAN relaxation of the superlattice (120 atoms): 512 s on 16 vCPUs (Intel Xeon)."]}